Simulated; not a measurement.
{"formula": "TlBe2CrF8", "space_group": "R-3", "property": "relaxed structure and formation energy", "method": {"name": "r²SCAN+U (U = 1 eV on Cr)", "program": "our DFT code", "known_error": "On oxides and halides with a U in our tests, it missed measured formation enthalpies by 0.03 eV per atom and volumes by 1% on average. Its competing phases and elements may have used any of our builds. Put on one zero, their energies agreed within 0.13 meV per atom in nine of ten, but about one magnetic run in fifty ended in another state."}, "notes": ["A learned potential took the relaxation's first steps, and DFT finished it. No distortion of lower symmetry was looked for, except any that an order of spins or orbitals brings, so the crystal may be unstable against one.", "The values with spin–orbit coupling rest on a further run, with no atom moved and the spins started along c. All the others leave it out. In our tests on six compounds, our DFT code and VASP differed by 0.01 eV per atom on average in the coupling's effect on the formation energy.", "The hull is built from a list of measured and predicted phases of these elements, in the same method. Most of those were relaxed by a learned potential and then loosely by DFT, which in a few left the potential's cell as it was.", "The energies of the metals with a U, and of O₂, F₂ and Cl₂, each have a shift that is fitted to measured formation enthalpies.", "In our tests on fluorides of Cr and Co, the method favoured the metal's higher valence by about 0.2 eV per metal atom, which bears on the energy above the hull.", "A label such as F1 counts that element's sites, in the structure's order.", "The formation energy is relative to hcp Tl, hcp Be, Cr's fitted energy and F₂'s fitted energy.", "Our list of phases has no other structure of this formula, so none was compared.", "In our tests on five chlorides and bromides, the gap in r²SCAN with a U was up to 1.5 eV too narrow. We have tested no fluoride, whose gap may be several eV too narrow.", "r²SCAN+U can choose the wrong magnetic order, or give one to a crystal that really has none."], "caution": "Some of these results are doubtful; see the notes after them.", "structure": {"cell": {"a": 4.775, "c": 24.363}, "sites": [["Tl", "3a", 0, 0, 0], ["Be", "6c", 0, 0, 0.2363], ["Cr", "3b", 0, 0, 0.5], ["F", "6c", 0, 0, 0.2975], ["F", "18f", 0.0101, 0.3788, 0.8797]], "relaxed_in": "r²SCAN+U (U = 1 eV on Cr)", "before_relaxation": {"source": "a calculated one from the Alexandria database", "space_group": "R-3", "cell": {"a": 4.909, "c": 24.414}, "sites": [["Tl", "3a", 0, 0, 0], ["Be", "6c", 0, 0, 0.2371], ["Cr", "3b", 0, 0, 0.5], ["F", "6c", 0, 0, 0.2985], ["F", "18f", 0.0114, 0.3894, 0.8803]]}}, "values": {"formation_energy_eV_per_atom": -3.109, "energy_above_hull_meV_per_atom": 13, "band_gap_eV": 3.94, "gap_is_direct": false, "least_direct_gap_eV": 3.98, "density_g_per_cm3": 4.41, "volume_Å3_per_atom": 13.37, "magnetic_order": "ferromagnetic", "kind_of_order_is_decided_in_this_method": false, "net_moment_μB_per_formula_unit": 3.0, "formation_energy_with_spin_orbit_eV_per_atom": -3.091, "band_gap_with_spin_orbit_eV": 3.94, "dimensions_of_bonding": 3, "is_polar": false, "nearest_neighbours_Å": {"Be–F": 1.49, "Cr–F": 1.91, "Tl–F": 2.89}, "neighbours": {"Tl": "12 F (6 at 2.89 and 6 at 3.43 Å)", "Be": "4 F (1 at 1.49 and 3 at 1.57 Å) [BeF₄ tetrahedron]", "Cr": "6 F at 1.91 Å [CrF₆ octahedron]", "F1": "1 Be at 1.49 Å and 3 Tl at 2.89 Å", "F2": "1 Be at 1.57 Å, 1 Cr at 1.91 Å and 1 Tl at 3.43 Å"}, "shortest_distances_of_other_pairs_Å": {"Be–Cr": 3.24, "Tl–Be": 3.63}, "lowest_mixture_of_other_formulas": [{"formula": "BeF2", "space_group": "P3_121", "share_of_atoms": 0.5, "formation_energy_eV_per_atom": -3.517, "structure_is_from": "the Materials Project"}, {"formula": "TlCrF4", "space_group": "C2/c", "share_of_atoms": 0.5, "formation_energy_eV_per_atom": -2.726, "structure_is_by_analogy": true}], "energy_above_that_mixture_meV_per_atom": 13}, "notes_on_the_results": {"notes": ["The lowest orders that were compared lie within 1 meV per magnetic atom of each other, so in this method the crystal would order only below about 10 K, if at all, unless other pairs of spins couple more strongly.", "Through its 12 F, Tl shares edges with 6 Tl and 6 Be, and corners with 6 Cr. Through its 4 F, Be shares edges with 3 Tl, and corners with 3 Cr. Through its 6 F, Cr shares corners with 6 Tl and 6 Be.", "The magnetic order is undecided, since the lowest states are too close to rank with confidence.", "Occupations of the d shells' natural orbitals, out of 1 for each spin, with U = 1 eV on Cr: Cr, majority 0.97 × 3, 0.23 × 2 and minority 0.19 × 2, 0.09, 0.08 × 2.", "The band gap is indirect, from a point near k = (0.31, 0.33, 0.83) to the zone-boundary point k = (0.5, 0, 0.5). Both edges of the gap belong to the majority spin. The least direct gap within one spin lies at a point near k = (0.33, 0.31, 0.67). Here k is in the reciprocal axes of the conventional cell."]}, "run_times": {"relaxation_and_ground_state": ["The learned potential PET-OMat, first guess at the structure, which DFT may not use (12 atoms): 8 s on 4 vCPUs (AMD EPYC).", "Our DFT code, r²SCAN+U single point, 5 runs (12 atoms): from 9 s (64 k-points, spin-polarised, light settings) to 13 s (128 k-points, spin-polarised, light settings) on 4 vCPUs (Intel Xeon), summing to 54 s.", "Our DFT code, r²SCAN+U single point, 3 runs (24 atoms, spin-polarised, light settings): from 3 s (49 k-points) to 21 s (64 k-points) on 16 vCPUs, summing to 32 s.", "Our DFT code, r²SCAN+U relaxation, 3 runs (spin-polarised): from 6 s (12 atoms, 64 k-points, 8 steps) to 15 s (12 atoms, 256 k-points, 2 steps) on 16 vCPUs, summing to 30 s.", "Our DFT code, r²SCAN+U single point with band energies, 2 runs (12 atoms, 256 k-points, spin-polarised): 11 s (bands at 70 k-points) and 11 s (bands at 47 k-points) on 16 vCPUs (Intel Xeon).", "Our DFT code, r²SCAN+U single point with band energies (12 atoms, 32 k-points, bands at 17 k-points, spin-polarised): 11 s on 4 vCPUs (Intel Xeon).", "Our DFT code, r²SCAN+U+SOC single point with band energies (12 atoms, 32 k-points, bands at 17 k-points): 11 s on 16 vCPUs (Intel Xeon).", "Together these used 30 vCPU-minutes."]}}